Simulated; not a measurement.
{"formula": "Rb2Pt3USe6", "space_group": "Fmmm", "property": "magnetic ordering temperature, exchange couplings and magnons", "method": {"name": "r²SCAN+rVV10 fit to collinear orders' energies, with a classical Monte Carlo", "program": "The DFT code and UppASD 6.0.2", "known_error": "Our tests had too few crystals with such spins to give its error."}, "notes": ["These values belong to the calculated collinear order, which may well not be the real one, and another order would have others.", "The couplings are from the energies of collinear orders, with the relaxed crystal held. 11 runs were made, in cells of up to 48 atoms. The k-meshes have 18 to 32 points.", "The Curie–Weiss temperature is much rougher than an ordering temperature, and can have the wrong sign where couplings compete.", "With the same couplings, quantum spins S would have mean-field and Curie–Weiss temperatures (S + 1)/S times as large as these classical ones.", "The remaining notes are on the crystal's structure and ground state.", "A partly filled 5f shell has several states in r²SCAN, and a calculation can end in one that is up to 0.1 eV per atom above the lowest, with another gap and another ranking of the magnetic orders.", "The ground state's moments on uranium are the spins alone, without the orbital moments that spin–orbit coupling brings. The real moments on uranium, and their order, may be quite different, or they may vanish.", "r²SCAN puts the filled 5f levels of uranium too high and the empty ones too low, so the real gap may be much wider than r²SCAN's.", "r²SCAN+rVV10 can choose the wrong magnetic order, or give one to a crystal that really has none."], "caution": "Some of these results are doubtful; see the notes after them.", "structure": {"cell": {"a": 10.053, "b": 14.818, "c": 17.523}, "sites": [["Rb", "8f", 0.25, 0.25, 0.25], ["Rb", "8h", 0, 0.1755, 0], ["Pt", "8g", 0.3332, 0, 0], ["Pt", "16n", 0.1667, 0, 0.1617], ["U", "8i", 0, 0, 0.3318], ["Se", "16m", 0, 0.1146, 0.1988], ["Se", "32p", 0.1913, 0.1159, 0.4003]], "relaxed_in": "r²SCAN+rVV10", "starting_structure": "a measured one from the Crystallography Open Database"}, "values": {"curie_temperature_K": null}, "ground_state": {"method": "r²SCAN+rVV10", "program": "dft", "energy_above_hull_meV_per_atom": 0, "magnetic_order": "ferromagnetic", "kind_of_order_is_decided_in_this_method": false}, "notes_on_the_results": {"notes": ["Because of the f moments of U, none of the figures below is given as a value.", "They are fitted to E = −Σ J e·e over pairs of unit vectors, so a positive J favours parallel spins. There are 4 couplings, out to 9.0 Å, which take in those of longer bonds. Of the couplings, 2 are too small to tell from none, and taken as none. The fit misses the energies by 0.10 meV per spin, where those energies span 2.1 meV per spin. So large a misfit could hide weak couplings that matter, so the results are rough. The spins are U 2.0 μB, by the orders' net moments. Spin–orbit coupling is left out, and the functional describes the f moments of U badly, so what follows may be far from the truth. One of the orders lies 0.89 meV per spin below the calculated order.", "The chief couplings in meV, each with the first atom's number of such neighbours: U–U +0.55 (2 at 5.79 Å), −0.94 (1 at 5.89 Å).", "All of one atom's couplings add up to: U +0.17 meV.", "Cooled in UppASD, the model ends in a spiral or canted state, 0.94 meV per spin below this order. That gain is 91.8% of the cooled state's energy. In that state the U–U pairs at 5.89 Å that are parallel in this order have a mean cosine of −1.00.", "In a classical Monte Carlo (UppASD) the cooled state orders at 2.7 K, against 7.9 K in mean field. That state isn't the collinear order that was calculated. In one direction its order has next to no stiffness, since its layers or chains are hardly coupled or since couplings cancel, and a lone layer or chain of such spins never quite orders. So the Monte Carlo's figure is only an estimate: the temperature at which the order spreads across the finite sample that was simulated, or across one of its layers. Whether and where the real crystal orders would depend on its anisotropy and on quantum fluctuations, which are left out. The Curie–Weiss temperature is +0.65 K for these classical spins.", "The remaining notes are on the crystal's structure and ground state.", "The magnetic order is undecided, since the lowest states are too close to rank with confidence.", "The gap depends on the order: in r²SCAN+rVV10 and on the same k-points, another state, with opposed spins and no net moment, has a gap that is 0.22 eV wider.", "The ground state's band edges weren't searched for again with spin–orbit coupling, so its gap with that may be too wide."]}, "run_times": {"this_property": ["r²SCAN+rVV10 single point, 11 runs (spin-polarised): from 30 s (24 atoms, 32 k-points) to 1.7 min (48 atoms, 18 k-points) on 16 vCPUs (AMD EPYC), summing to 12 min.", "UppASD, classical Heisenberg Monte Carlo temperature scan with the model's ground state (2 spins and 3 couplings per cell, supercells of some thousands of spins): 98 s on 16 vCPUs (AMD EPYC).", "Together these used 3.6 vCPU-hours."]}}